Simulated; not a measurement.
{"formula": "PbTi(PO4)2", "space_group": "C2/c", "property": "orbital make-up of the electronic states", "method": {"name": "r²SCAN, with Löwdin's projections of the states", "program": "our DFT code", "known_error": "In our tests on 61 crystals, our DFT code and VASP agreed within 0.05 eV on a centre and 1 point on a share nine times in ten, but another choice of orbitals often changes a share by 10 to 60% of itself, and typically moves a centre by 0.1 eV, or by 0.3 for an early metal's d and 0.7 for a metal's p."}, "notes": ["Our DFT code projects the states on free atoms' orbitals, made orthogonal by Löwdin's method, and our own script averages over energy, so counts and shares are approximate.", "A shell's centre is the mean energy of the middle 80% of its filled states, over all its element's atoms, and its marks are the means around their 10% and 90% points. Its count includes its share of the bonds, so a formally empty shell has one too.", "What a shell has below the lowest energy that is counted, as in the 2s bands of N, O and F, is left out, so its count can be short.", "Energies are from the valence-band top, and states are counted down to −12 eV, or −17 for Pb 6s. A shell may have gaps between its marks, so its centre is a mean and needn't be a level. Weight in a distant band can pull a mark far out, and the centre too.", "The shares of the highest filled and the lowest empty state are means over any states that are degenerate with them. Those within 0.3 eV can differ, since a flatter band nearby can outweigh that state.", "The rest of the states lies in shells that aren't named, such as most elements' outer s, or in no orbital, as between the atoms. Most metals' empty p shells aren't projected on, so their neighbours' counts and shares take in part of that weight.", "These states are calculated without spin–orbit coupling, which would split Pb 6p.", "The remaining notes are on the crystal's structure and ground state.", "In a wide-gap oxide of Ti, V, Nb, Ta, Mo or W, the gap in r²SCAN is typically 0 to 15% below the measured edge of absorption, by our tests."], "values": {"filled_shells": {"Pb 6s": {"electrons_per_atom": 1.9, "centre_eV": -4.82, "lower_mark_eV": -7.0, "upper_mark_eV": -0.6}, "Pb 6p": {"electrons_per_atom": 0.8, "centre_eV": -3.13, "lower_mark_eV": -5.8, "upper_mark_eV": -1.0}, "Ti 3d": {"electrons_per_atom": 1.9, "centre_eV": -3.94, "lower_mark_eV": -7.3, "upper_mark_eV": -1.1}, "P 3p": {"electrons_per_atom": 1.0, "centre_eV": -5.08, "lower_mark_eV": -6.3, "upper_mark_eV": -2.4}, "O 2p": {"electrons_per_atom": 5.0, "centre_eV": -2.83, "lower_mark_eV": -6.4, "upper_mark_eV": -0.6}}, "shares_within_0.3_eV_of_the_valence_band_top_percent": {"O 2p": 83, "Pb 6s": 12, "Pb 6p": 1, "Ti 3d": 1, "P 3p": 1, "the rest": 2}, "shares_within_0.3_eV_of_the_conduction_band_bottom_percent": {"Ti 3d": 83, "O 2p": 11, "Pb 6p": 2, "P 3p": 2, "the rest": 3}, "shares_of_the_highest_filled_state_percent": {"O 2p": 85, "Pb 6s": 10, "Ti 3d": 2, "Pb 6p": 1, "P 3p": 1, "the rest": 2}, "shares_of_the_lowest_empty_state_percent": {"Ti 3d": 86, "O 2p": 7, "Pb 6p": 3, "P 3p": 2, "the rest": 3}}, "structure": {"cell": {"a": 16.72, "b": 5.18, "c": 8.249, "beta": 116.22}, "sites": [["Pb", "4e", 0, 0.662, 0.25], ["Ti", "4c", 0.25, 0.25, 0], ["P", "8f", 0.1441, 0.2374, 0.2585], ["O", "8f", 0.0505, 0.2923, 0.1137], ["O", "8f", 0.1478, 0.0247, 0.8511], ["O", "8f", 0.169, 0.4551, 0.4025], ["O", "8f", 0.2142, 0.2313, 0.1865]], "relaxed_in": "r²SCAN", "starting_structure": "a calculated one from the Materials Project"}, "ground_state": {"method": "r²SCAN", "program": "our DFT code", "energy_above_hull_meV_per_atom": 0, "magnetic_order": "none"}, "run_times": {"this_property": ["Our DFT code, r²SCAN single point with density of states (24 atoms, 100 k-points, 1,152-point k-mesh for the density of states): 66 s on 16 vCPUs (AMD EPYC)."]}}